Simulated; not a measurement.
{"formula": "Li4Be3(AsO4)3Cl", "space_group": "P-43n", "property": "elastic stiffness", "method": {"name": "r²SCAN, from the stresses under strains of about 1% with the atoms relaxed, at 0 K", "program": "dft", "known_error": "In our tests of r²SCAN on semiconductors and insulators without moments, the bulk modulus was typically 6% from the measured one (167 crystals), and the shear modulus 4%, mostly too high (57)."}, "notes": ["The constants are the independent ones, in Voigt's notation.", "The first three moduli are a polycrystal's, as Hill's means of Reuss's and Voigt's bounds, and they give the sound speeds and the Debye temperature. The hydrostatic bulk modulus is a single crystal's, in the limit of zero pressure. The minimum conductivity is Cahill's estimate of what vibrations alone would carry in the same solid fully disordered, at high temperature, and isn't the crystal's.", "An elastically stable crystal can still have unstable vibrations.", "The remaining notes are on the crystal's structure and ground state.", "The gap in r²SCAN is typically 20 to 30% too narrow, by our tests."], "structure": {"cell": {"a": 8.226}, "sites": [["Li", "8e", 0.171, 0.171, 0.171], ["Be", "6c", 0.25, 0.5, 0], ["As", "6d", 0.25, 0, 0.5], ["O", "24i", 0.0948, 0.3588, 0.6356], ["Cl", "2a", 0, 0, 0]], "relaxed_in": "r²SCAN", "starting_structure": "a measured one from the Crystallography Open Database"}, "values": {"bulk_modulus_GPa": 66.2, "shear_modulus_GPa": 39.1, "young_modulus_GPa": 98.0, "poisson_ratio": 0.25, "elastically_stable": true, "elastic_constants_GPa": {"C11": 104, "C12": 47.3, "C44": 48.4}, "density_g_per_cm3": 3.03, "hydrostatic_bulk_modulus_GPa": 66.2, "bulk_modulus_bounds_GPa": [66.2, 66.2], "shear_modulus_bounds_GPa": [37.8, 40.4], "universal_anisotropy_index": 0.35, "bulk_over_shear_modulus": 1.69, "young_moduli_along_x_y_z_GPa": [74.7, 74.7, 74.7], "linear_compressibilities_along_x_y_z_per_TPa": [5.03, 5.03, 5.03], "longitudinal_sound_speed_km_per_s": 6.26, "transverse_sound_speed_km_per_s": 3.6, "mean_sound_speed_km_per_s": 3.99, "debye_temperature_K": 518, "minimum_lattice_thermal_conductivity_W_per_m_K": 1.4}, "ground_state": {"method": "r²SCAN", "program": "dft", "energy_above_hull_meV_per_atom": 0, "magnetic_order": "none"}, "run_times": {"this_property": ["r²SCAN relaxation in a fixed cell for the elastic constants, 3 runs (46 atoms, 32 k-points): from 9 s (1 step) to 35 s (5 steps) on 16 vCPUs (AMD EPYC), summing to 79 s."]}}